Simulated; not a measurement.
{"formula": "La2O3", "space_group": "Ia-3", "property": "point defect", "of": {"defect": "Ca on La's site", "site": ["La", "24d", 0.2789, 0, 0.25]}, "method": {"name": "r²SCAN supercell at one k-point, searched from several starting structures in PBEsol, relaxed in VASP, given its energies by single points in our DFT code, corrected for its size, and set against HSE06's band edges, with VASP's changes of energy in a larger supercell of 160 atoms", "program": "VASP 6.6.1 for the supercells' structures, with our DFT code for their energies, our DFT code for the band edges and the permittivity, and pydefect 0.10.1 for the correction", "known_error": "Twenty-four acceptors' levels were 0.26 eV from measured ones on average, and mostly too deep; formation energies were 0.5 eV off for Schottky and Frenkel pairs, nearly all in halides, and a like calculation of neutral oxygen vacancies was 0.8 eV off; those tests had no larger supercell, with which 21 acceptors' error fell from 0.22 to 0.16 eV. All those tests but the oxygen vacancies' had VASP's energies for the supercells, and not our DFT code's. The cells weren't relaxed again in our DFT code, which would usually change the energies only slightly."}, "notes": ["The remaining notes are on the crystal's structure and ground state.", "The gap in r²SCAN is typically 20 to 30% too narrow, by our tests."], "caution": "Some of these results are doubtful; see the notes after them.", "structure": {"cell": {"a": 11.379}, "sites": [["La", "8a", 0, 0, 0], ["La", "24d", 0.2789, 0, 0.25], ["O", "48e", 0.102, 0.1393, 0.6285]], "relaxed_in": "r²SCAN", "starting_structure": "a calculated one from the Materials Project"}, "values": {"host_band_gap_eV": 4.92, "stable_charges": [1, -1], "further_charges_may_be_stable": true, "transition_levels": [{"charges": "+1/-1", "above_valence_band_eV": 0.91, "below_conduction_band_eV": 4.01}], "formation_energy_with_fermi_level_at_valence_band_top_eV": {"+1": 0.77, "-1": 2.59}, "formation_energy_with_fermi_level_in_mid_gap_eV": 0.12, "growth_for_these_energies": {"favours_the_defect": "most", "chemical_potentials_from_elements_at_0_K_eV": {"Ca": -5.34, "La": -7.55}, "in_equilibrium_with": ["O₂ gas at 1000 K and 1 bar", "solid CaO from the Materials Project"]}}, "ground_state": {"method": "r²SCAN", "program": "our DFT code", "energy_above_hull_meV_per_atom": 0, "magnetic_order": "none"}, "notes_on_the_results": {"notes": ["Charges from +3 to −1 were calculated, in a supercell of 80 atoms whose images lie 11.4 Å apart. There, at one mean-value k-point, away from Γ, VASP relaxed 41 defect structures with PBEsol, and then, with r²SCAN, the best at each charge that the defect held. A relaxation stops, often at its first step in the second functional, once it is predicted to gain under 4 meV more in the first or 8 meV in the second, and that gain is counted. One that runs out of steps may have up to 50 meV left. The size correction (after Kumagai and Oba) uses a static permittivity of 17.3. Each of two sites of La had its own search through the charges. The numbers here are for the site La2, on which the defect costs least in r²SCAN, to within 0.05 eV, at a charge of +1.", "Aligned by the mean electrostatic potential, HSE06's valence-band top lies 0.67 eV below r²SCAN's, and its conduction-band bottom 0.35 eV above r²SCAN's, whose gap is 3.90 eV with the supercell's settings. Unless it is said below, a deep level stays put while those edges move, so its depth changes by that edge's shift.", "The formation energies and levels are from single points in our DFT code with r²SCAN, at the same k-point, on the structures that VASP relaxed: the perfect cell's and the defect's at charges of +2, +1 and −1, and also as the trapped hole distorts it. The elements' energies are our DFT code's too, as the chemical potentials are. The structures, the spins, the orbitals that decide which states count, the changes in the larger supercell and the relaxation that follows a capture are VASP's. So are r²SCAN's own gap and band edges above. Any other structure's energy is VASP's, plus the two codes' difference at the nearest of those charges.", "With r²SCAN, VASP also relaxed the states that are stable or nearly so in a larger supercell, of 160 atoms whose images lie 16.1 Å apart, and corrected them likewise. That changed their energies by +0.01 eV at +1, −0.04 eV at 0 with the hole trapped and +0.01 eV at −1. The results include those changes, while the structures, the relaxation that follows a capture and any other state's energy are the first cell's. Counting from the valence-band top, the first cell alone gave (+1/−1) at 0.91 eV.", "The level (+1/−1) takes more than one electron at once, but there the charge 0 lies 0.04 eV higher with its hole self-trapped (and its self-interaction taken out), so near that a negative U isn't shown.", "At a charge of −1, it has 6 O at 2.42 to 2.52 Å, where La had 6 O at 2.42 to 2.50 Å. At a charge of +1, it has 6 O at 2.34 to 2.40 Å, where La had 6 O at 2.42 to 2.50 Å, and lies 0.3 Å off the site, and 2 O atoms have moved 1.0 Å off their sites.", "The following capture's numbers are only for information, and aren't settled, since one of its two states is never stable. At a charge of 0 the defect can capture an electron from the conduction-band bottom, which frees 4.06 eV. The atoms then move, by 2.8 amu^½ Å in mass-weighted distance, and give 1.04 eV to phonons, so the emission peaks at 3.02 eV. Of that relaxation, 0.32 eV is the correction for the cell's size, mostly for the ions' polarisation beyond it. The motion and its forces are only those within the cell. By the forces that set off that motion, the phonons' mean energy is 43 meV, and so the Huang–Rhys factor is 24. That makes the band 0.50 eV wide at half its height in the cold, and 0.60 eV at 300 K. The two states' parabolas cross 2.2 eV up, which is the classical barrier to capture without light. Any error in HSE06's gap passes into these energies. This capture is at the level (0/−1), 0.87 eV above the valence-band top and 4.06 eV below the conduction-band bottom. That isn't among the levels above, since the state at a charge of 0 misses being stable by 0.04 eV where it comes nearest. In that state the hole traps itself. 72% of its orbital is on one O, with 8% on another O nearby. The first O's 3 bonds to La, of 2.39 to 2.46 Å, lengthen by between 0.15 and 0.20 Å, and its bond to Ca, of 2.42 Å, shortens by 0.03 Å.", "Much of the conduction-band bottom lies on La, whose 4f levels r²SCAN misplaces, so the defect's levels are less sure than usual.", "The levels on the other site are only for information, and are from r²SCAN's energies in the first supercell, counted from HSE06's valence-band top. On La1 it costs 0.07 eV less in mid-gap, and has (+1/0) unsettled at 0.72 eV; (0/−1) at 0.76 eV.", "These further numbers aren't settled. A state at a charge of +2 isn't counted, since this method can't put a further, loosely held hole on the same footing as the trapped first one. If it is counted, then by r²SCAN's own states, at +3, +2, +1 and −1, without the trapped one, (+2/+1) lies 0.26 eV above the valence-band top.", "With the Fermi level at the valence-band top, the formation energy is 1.72 eV at a charge of 0. By these runs that charge is never stable.", "O₂ is taken as no richer than at 1000 K and 1 bar, and all else is at 0 K. With the Fermi level less than 2.34 eV below the conduction-band bottom its energy is below zero, so it would form until it had pushed the Fermi level back.", "This Ca has no valence electron left to give once the defect's charge is −1, so at +1 the further holes are on the host's atoms, some of which may have formed a new bond. Only the nearest neighbours are listed, so longer bonds may be left out. An element's sites are numbered in the order in which the structure lists them. HSE06 often makes so wide a gap too narrow, by a few tenths of an eV or, in the widest, by over 2 eV, so levels may lie further from one edge or both than is given, and one just inside the true gap may be missed. The edges' error also passes into the formation energies of charged states, and of those with a shallow or localised carrier.", "Another form of this crystal is 3 meV per atom lower, so this one may be unstable to a distortion that this supercell can't hold."]}, "run_times": {"this_property": ["Our DFT code, r²SCAN single point, 6 runs: from 14 s (40 atoms, 3×3×3 k-mesh) to 4.9 min (80 atoms, 1 k-point, spin-polarised, charged cell) on 4 vCPUs, summing to 10 min.", "Our DFT code, HSE06 single point with band energies (40 atoms, 2×2×2 k-mesh, bands at 2 k-points): 3.7 min on 16 vCPUs (AMD EPYC).", "Our DFT code, r²SCAN single point with band energies (40 atoms, 3×3×3 k-mesh, bands at 4 k-points): 11 s on 16 vCPUs (AMD EPYC).", "Our DFT code, r²SCAN single point with band energies (40 atoms, 3×3×3 k-mesh, bands at 12 k-points): 31 s on 4 vCPUs (Intel Xeon).", "Our DFT code, r²SCAN DFPT Γ-point phonons, permittivity and Born charges with their ground state (40 atoms, 3×3×3 k-mesh, further k-points of its own for the field's response): 2.3 min on 16 vCPUs (AMD EPYC).", "pydefect, finite-size charge corrections, 57 runs: 2 to 6 s each on 4 vCPUs, summing to 2.4 min.", "Its runs, timed or not, include those on the perfect crystal, and any on an element, but not those behind its hull of competing phases."]}}